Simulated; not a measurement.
{"formula": "ScPdGa5", "space_group": "P4/mmm", "property": "orbital make-up of the electronic states", "method": {"name": "r²SCAN, with Löwdin's projections of the states", "program": "our DFT code", "known_error": "In our tests on 61 crystals, our DFT code and VASP agreed within 0.05 eV on a centre and 1 point on a share nine times in ten, but another choice of orbitals often changes a share by 10 to 60% of itself, and typically moves a centre by 0.1 eV, or by 0.3 for an early metal's d and 0.7 for a metal's p."}, "notes": ["Our DFT code projects the states on free atoms' orbitals, made orthogonal by Löwdin's method, and our own script averages over energy, so counts and shares are approximate.", "A shell's centre is the mean energy of the middle 80% of its filled states, over all its element's atoms, and its marks are the means around their 10% and 90% points. Its count includes its share of the bonds, so a formally empty shell has one too.", "Energies are from the Fermi level, and states are counted down to −12 eV, or −17 for Sc 3d, Ga 4s and Ga 4p. A shell may have gaps between its marks, so its centre is a mean and needn't be a level. Weight in a distant band can pull a mark far out, and the centre too.", "Densities of states are of both spins, and are converged to about 5%, except beside narrow peaks and in dips. Those at the Fermi level are averaged over about 0.1 eV, so beside a steep edge they take in its tail.", "The rest of the states lies in shells that aren't named, such as most elements' outer s, or in no orbital, as between the atoms. Most metals' empty p shells aren't projected on, so their neighbours' counts and shares take in part of that weight.", "The d shell of Sc is wide enough to take in part of the neighbours' states, so its weight in the filled states and at the Fermi level can be too high."], "structure": {"cell": {"a": 4.263, "c": 6.612}, "sites": [["Sc", "1a", 0, 0, 0], ["Pd", "1b", 0, 0, 0.5], ["Ga", "1c", 0.5, 0.5, 0], ["Ga", "4i", 0, 0.5, 0.2878]], "relaxed_in": "r²SCAN", "starting_structure": "a calculated one from the Alexandria database"}, "values": {"filled_shells": {"Sc 3d": {"electrons_per_atom": 2.1, "centre_eV": -2.53, "lower_mark_eV": -6.7, "upper_mark_eV": -0.5}, "Pd 4d": {"electrons_per_atom": 9.2, "centre_eV": -4.57, "lower_mark_eV": -6.3, "upper_mark_eV": -2.8}, "Ga 4s": {"electrons_per_atom": 1.1, "centre_eV": -6.79, "lower_mark_eV": -10.0, "upper_mark_eV": -2.1}, "Ga 4p": {"electrons_per_atom": 2.0, "centre_eV": -4.02, "lower_mark_eV": -8.7, "upper_mark_eV": -1.0}}, "states_at_the_fermi_level_per_eV_per_atom": 0.32, "mean_states_per_eV_per_atom_in_ranges_from_the_fermi_level": {"−1.5 to 0 eV": 0.3, "−0.3 to 0 eV": 0.29, "0 to 0.3 eV": 0.33, "0 to 1.5 eV": 0.43}, "shares_at_the_fermi_level_percent": {"Ga 4p": 44, "Sc 3d": 23, "Ga 4s": 21, "Pd 4d": 8, "the rest": 4}, "states_at_the_fermi_level_per_eV_per_atom_of_its_element": {"Sc 3d": 0.51, "Pd 4d": 0.17, "Ga 4s": 0.095, "Ga 4p": 0.2}}, "ground_state": {"method": "r²SCAN", "program": "our DFT code", "energy_above_hull_meV_per_atom": 0, "magnetic_order": "none"}, "notes_on_the_results": {"notes": ["Within 1.5 eV of the Fermi level the density of states, per eV and atom and averaged over about 0.1 eV, is highest (0.64) at +1.30 eV. Within 1.5 eV of the Fermi level it is lowest (0.25) at −0.35 eV."]}, "run_times": {"this_property": ["Our DFT code, r²SCAN single point with density of states (7 atoms, 384 k-points, 2,560-point k-mesh for the density of states): 38 s on 4 vCPUs (AMD EPYC)."]}}